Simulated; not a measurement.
{"formula": "MgZrO3", "space_group": "R3c", "property": "orbital make-up of the electronic states", "method": {"name": "r²SCAN, with Löwdin's projections of the states", "program": "our DFT code", "known_error": "In our tests on 61 crystals, our DFT code and VASP agreed within 0.05 eV on a centre and 1 point on a share nine times in ten, but another choice of orbitals often changes a share by 10 to 60% of itself, and typically moves a centre by 0.1 eV, or by 0.3 for an early metal's d and 0.7 for a metal's p."}, "notes": ["Our DFT code projects the states on free atoms' orbitals, made orthogonal by Löwdin's method, and our own script averages over energy, so counts and shares are approximate.", "A shell's centre is the mean energy of the middle 80% of its filled states, over all its element's atoms, and its marks are the means around their 10% and 90% points. Its count includes its share of the bonds, so a formally empty shell has one too.", "What a shell has below the lowest energy that is counted, as in the 2s bands of N, O and F, is left out, so its count can be short.", "Energies are from the valence-band top, and states are counted down to −12 eV. A shell may have gaps between its marks, so its centre is a mean and needn't be a level. Weight in a distant band can pull a mark far out, and the centre too.", "The shares of the highest filled and the lowest empty state are means over any states that are degenerate with them. Those within 0.3 eV can differ, since a flatter band nearby can outweigh that state.", "The rest of the states lies in shells that aren't named, such as most elements' outer s, or in no orbital, as between the atoms. Most metals' empty p shells aren't projected on, so their neighbours' counts and shares take in part of that weight.", "The remaining notes are on the crystal's structure and ground state.", "The gap in r²SCAN is typically 20 to 30% too narrow, by our tests."], "caution": "The crystal's structure or ground state is in some doubt; see the notes after the results.", "values": {"filled_shells": {"Zr 4d": {"electrons_per_atom": 1.8, "centre_eV": -2.64, "lower_mark_eV": -3.8, "upper_mark_eV": -0.9}, "O 2p": {"electrons_per_atom": 5.1, "centre_eV": -1.55, "lower_mark_eV": -3.4, "upper_mark_eV": -0.2}}, "shares_within_0.3_eV_of_the_valence_band_top_percent": {"O 2p": 96, "Zr 4d": 2, "the rest": 2}, "shares_within_0.3_eV_of_the_conduction_band_bottom_percent": {"Zr 4d": 85, "O 2p": 10, "the rest": 5}, "shares_of_the_highest_filled_state_percent": {"O 2p": 97, "Zr 4d": 1, "the rest": 2}, "shares_of_the_lowest_empty_state_percent": {"Zr 4d": 87, "O 2p": 8, "the rest": 5}}, "structure": {"cell": {"a": 5.288, "c": 14.237}, "sites": [["Mg", "6a", 0, 0, 0], ["Zr", "6a", 0, 0, 0.2119], ["O", "18b", 0.0326, 0.3642, 0.2724]], "relaxed_in": "r²SCAN", "starting_structure": "a calculated one from the Alexandria database"}, "ground_state": {"method": "r²SCAN", "program": "our DFT code", "energy_above_hull_meV_per_atom": 48, "magnetic_order": "none"}, "notes_on_the_results": {"notes": ["The remaining notes are on the crystal's structure and ground state.", "Learned potentials relaxed some other structures of this formula and put them higher, and DFT didn't calculate them, so one may still be lower."]}, "run_times": {"this_property": ["Our DFT code, r²SCAN single point with density of states (10 atoms, 6×6×6 k-mesh, 13×13×13 k-mesh for the density of states): 14 s on 16 vCPUs (AMD EPYC)."]}}